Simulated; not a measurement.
{"material": "amorphous Sr₀.₇Ti₀.₃O₁.₃ on 3C-SiC", "family": "amorphous insulators on silicon, germanium and other cubic channels", "design": {"channel": "3C-SiC", "host": "Sr", "guest": "Ti", "share": 0.3, "nitrogen": 0}, "what": "one periodic stack of amorphous Sr₀.₇Ti₀.₃O₁.₃ and 3C-SiC(001), with two interfaces", "formula": "Sr25Ti11C60O67Si70", "method": "A stack is periodic, with two abrupt interfaces on 3C-SiC(001), and has no native oxide, interlayer, hydrogen or fixed charge. Both of the channel's faces end in Si. The insulator has just enough extra anions to take the electrons of the faces' cut bonds. The insulator was melted and quenched between the faces by the learned potential PET-MAD, with every mass set to 25 u, under restraints that keep the channel whole, its back bonds free of anions, the anions apart and the film unpolarised. Then r²SCAN relaxed it for up to about eight steps at one k-point, with the channel's inner planes held, and lined up the two sides by the potentials at their atoms. The insulator's edges are medians over 6 cells of the glass alone, which PET-MAD quenched and r²SCAN relaxed. They are from PBE0 with 1/ε∞ of exact exchange, in one snapshot of PET-MAD's zero-point and 300 K vibrations. The channel's edges are HSE06's at r²SCAN's lattice, with the valence edge raised as spin–orbit coupling raises r²SCAN's. The code is our DFT code, but for the channel's lattice and spin–orbit shift and the glass's ε∞, which are VASP's.", "check_against_measurements": {"summary": "This method failed its check, against internal photoemission from one group on 12 channels and photoemission from seven groups on silicon. Between channels, a change in the insulator's conduction edge over the channel's valence edge was 0.68 eV off (root mean square), where 0.5 was allowed and predicting no change gives 0.70. A change of insulator was 0.69 eV off for electrons, against 0.64, and 0.87 for holes, against 0.92. Without silica, both were about twice as far off as predicting no change. Against internal photoemission, the conduction edges of insulators other than silica lay 0.5 eV too low on silicon, on average, and 0.5 eV too high on germanium. Barriers for holes were 0.7 eV too high on average, and Al₂O₃'s and HfO₂'s on silicon 0.9 to 2.3 eV too high. Nine of the alloy channels weren't compared, SiGe among them. The channel's gap, which the barrier for electrons subtracts, is unchecked, as are the density, the permittivity and the bonds.", "properties": {}}, "caveats": ["The potential feels no long-range field, and it sets where the ions near the interface end up, and so the interface's dipole. Melting eight pairs again in r²SCAN moved their mean barriers by up to 0.7 eV, and the standard errors leave that out.", "A stack has a gap if r²SCAN gives it over 0.3 eV at its one k-point. The others are averaged in, and the mean is unsound if they are the majority.", "By our own rule, a cell is partly crystallised if its cations' strongest Bragg peak is over half a perfect crystal's. Glassy ones have 0.15 to 0.4 of it, and some lie between.", "The hybrid's gaps of these glasses can miss those of real films by about 2 eV either way. Silica's is 9.9 eV against a measured 8.9 (Afanas'ev and Stesmans, 2000)."], "this_stack": {"electron_barrier_ev": 2.891, "hole_barrier_ev": 0.344, "r2scan_gap_at_one_k_point_ev": 1.799}, "mean_of_all_stacks": {"electron_barrier_ev": 2.856, "hole_barrier_ev": 0.379, "percent_with_a_gap": 100.0}, "partly_crystallised": false, "strongest_bragg_peak_of_the_cations": 0.314, "mean_atom_of_the_channel_faces": {"bonds_to_insulator_anions": 2.05, "bonds_to_insulator_cations": 0.0, "bonds_along_the_face": 0.0, "share_with_under_four_bonds": 0.0}, "largest_force_left_ev_angstrom": 0.206, "quench_ps": 13.8, "structure_from_learned_potential": {"lattice_angstrom": [[8.708, 4.354, 0.0], [-4.354, 8.708, 0.0], [0.0, 0.0, 34.004]], "sites_fractional": [["Si", 0.9828, 0.9945, 0.3801], ["Si", 0.2698, 0.0911, 0.3869], ["Si", 0.1895, 0.3959, 0.3799], ["Si", 0.471, 0.4964, 0.3895], ["Si", 0.4041, 0.802, 0.3814], ["Si", 0.6947, 0.8999, 0.3826], ["Si", 0.629, 0.1989, 0.3912], ["Si", 0.9092, 0.305, 0.3801], ["Si", 0.8325, 0.6123, 0.3887], ["Si", 0.118, 0.7052, 0.3788], ["C", 0.2437, 0.2429, 0.3523], ["C", 0.3458, 0.9534, 0.3531], ["C", 0.4504, 0.6462, 0.3529], ["C", 0.5486, 0.3481, 0.359], ["C", 0.6505, 0.0535, 0.3532], ["C", 0.7532, 0.7471, 0.3542], ["C", 0.8542, 0.4593, 0.3532], ["C", 0.947, 0.1499, 0.3502], ["C", 0.0497, 0.8505, 0.3498], ["C", 0.1519, 0.5495, 0.3493], ["Si", 0.0985, 0.1979, 0.3187], ["Si", 0.2006, 0.9018, 0.3189], ["Si", 0.3033, 0.5993, 0.3189], ["Si", 0.4008, 0.2965, 0.3222], ["Si", 0.4986, 0.0038, 0.3209], ["Si", 0.602, 0.6961, 0.321], ["Si", 0.6979, 0.4031, 0.3225], ["Si", 0.7966, 0.1005, 0.3191], ["Si", 0.8985, 0.7983, 0.3192], ["Si", 0.9999, 0.5022, 0.3188], ["C", 0.15, 0.05, 0.2881], ["C", 0.45, 0.15, 0.2881], ["C", 0.35, 0.45, 0.2881], ["C", 0.65, 0.55, 0.2881], ["C", 0.55, 0.85, 0.2881], ["C", 0.85, 0.95, 0.2881], ["C", 0.75, 0.25, 0.2881], ["C", 0.05, 0.35, 0.2881], ["C", 0.95, 0.65, 0.2881], ["C", 0.25, 0.75, 0.2881], ["Si", 0.0, 0.0, 0.2561], ["Si", 0.3, 0.1, 0.2561], ["Si", 0.2, 0.4, 0.2561], ["Si", 0.5, 0.5, 0.2561], ["Si", 0.4, 0.8, 0.2561], ["Si", 0.7, 0.9, 0.2561], ["Si", 0.6, 0.2, 0.2561], ["Si", 0.9, 0.3, 0.2561], ["Si", 0.8, 0.6, 0.2561], ["Si", 0.1, 0.7, 0.2561], ["C", 0.25, 0.25, 0.2241], ["C", 0.35, 0.95, 0.2241], ["C", 0.45, 0.65, 0.2241], ["C", 0.55, 0.35, 0.2241], ["C", 0.65, 0.05, 0.2241], ["C", 0.75, 0.75, 0.2241], ["C", 0.85, 0.45, 0.2241], ["C", 0.95, 0.15, 0.2241], ["C", 0.05, 0.85, 0.2241], ["C", 0.15, 0.55, 0.2241], ["Si", 0.1, 0.2, 0.1921], ["Si", 0.2, 0.9, 0.1921], ["Si", 0.3, 0.6, 0.1921], ["Si", 0.4, 0.3, 0.1921], ["Si", 0.5, 1.0, 0.1921], ["Si", 0.6, 0.7, 0.1921], ["Si", 0.7, 0.4, 0.1921], ["Si", 0.8, 0.1, 0.1921], ["Si", 0.9, 0.8, 0.1921], ["Si", 1.0, 0.5, 0.1921], ["C", 0.15, 0.05, 0.1601], ["C", 0.45, 0.15, 0.1601], ["C", 0.35, 0.45, 0.1601], ["C", 0.65, 0.55, 0.1601], ["C", 0.55, 0.85, 0.1601], ["C", 0.85, 0.95, 0.1601], ["C", 0.75, 0.25, 0.1601], ["C", 0.05, 0.35, 0.1601], ["C", 0.95, 0.65, 0.1601], ["C", 0.25, 0.75, 0.1601], ["Si", 0.0, 0.0, 0.128], ["Si", 0.3, 0.1, 0.128], ["Si", 0.2, 0.4, 0.128], ["Si", 0.5, 0.5, 0.128], ["Si", 0.4, 0.8, 0.128], ["Si", 0.7, 0.9, 0.128], ["Si", 0.6, 0.2, 0.128], ["Si", 0.9, 0.3, 0.128], ["Si", 0.8, 0.6, 0.128], ["Si", 0.1, 0.7, 0.128], ["C", 0.25, 0.25, 0.096], ["C", 0.35, 0.95, 0.096], ["C", 0.45, 0.65, 0.096], ["C", 0.55, 0.35, 0.096], ["C", 0.65, 0.05, 0.096], ["C", 0.75, 0.75, 0.096], ["C", 0.85, 0.45, 0.096], ["C", 0.95, 0.15, 0.096], ["C", 0.05, 0.85, 0.096], ["C", 0.15, 0.55, 0.096], ["Si", 0.1012, 0.2035, 0.0646], ["Si", 0.1982, 0.9025, 0.0661], ["Si", 0.2961, 0.5995, 0.0622], ["Si", 0.4018, 0.3039, 0.0617], ["Si", 0.5, 0.0033, 0.0661], ["Si", 0.6009, 0.6951, 0.0641], ["Si", 0.6974, 0.4005, 0.0616], ["Si", 0.7987, 0.1013, 0.0656], ["Si", 0.9011, 0.7962, 0.0644], ["Si", 0.0023, 0.501, 0.0617], ["C", 0.1506, 0.0515, 0.0339], ["C", 0.4573, 0.1484, 0.0313], ["C", 0.3456, 0.4528, 0.0253], ["C", 0.6507, 0.5511, 0.0271], ["C", 0.5452, 0.8518, 0.0364], ["C", 0.8509, 0.9512, 0.0353], ["C", 0.7475, 0.2429, 0.0311], ["C", 0.055, 0.3469, 0.029], ["C", 0.9511, 0.6522, 0.0283], ["C", 0.2445, 0.7596, 0.033], ["Si", 0.996, 0.0111, 0.0046], ["Si", 0.3045, 0.0923, 0.0043], ["Si", 0.2009, 0.371, 0.9903], ["Si", 0.4926, 0.5307, 0.9945], ["Si", 0.3956, 0.8156, 0.0051], ["Si", 0.6979, 0.8926, 0.0084], ["Si", 0.6116, 0.1742, 0.9958], ["Si", 0.8993, 0.2916, 0.0017], ["Si", 0.8084, 0.601, 0.991], ["Si", 0.0961, 0.7295, 0.9991], ["O", 0.1088, 0.273, 0.6701], ["O", 0.6134, 0.9492, 0.4941], ["Sr", 0.4184, 0.4307, 0.7187], ["Sr", 0.846, 0.8311, 0.4831], ["O", 0.4482, 0.8386, 0.6088], ["Sr", 0.8859, 0.9428, 0.7511], ["O", 0.1512, 0.4074, 0.9446], ["O", 0.7356, 0.763, 0.9815], ["O", 0.8682, 0.5547, 0.638], ["O", 0.5268, 0.569, 0.8627], ["O", 0.9129, 0.0612, 0.499], ["Ti", 0.1181, 0.658, 0.5488], ["O", 0.2995, 0.0418, 0.6634], ["O", 0.3422, 0.1253, 0.4268], ["Ti", 0.75, 0.0559, 0.8504], ["O", 0.6555, 0.9403, 0.8814], ["O", 0.5473, 0.8525, 0.4058], ["O", 0.3166, 0.4471, 0.4065], ["O", 0.353, 0.954, 0.9779], ["O", 0.8502, 0.4248, 0.9765], ["Ti", 0.362, 0.3383, 0.5243], ["Sr", 0.7592, 0.2987, 0.7908], ["O", 0.148, 0.6444, 0.9627], ["Sr", 0.268, 0.9832, 0.5927], ["Sr", 0.1324, 0.8833, 0.8445], ["O", 0.6582, 0.464, 0.6918], ["O", 0.2567, 0.2271, 0.7573], ["O", 0.0441, 0.0526, 0.6251], ["Sr", 0.3438, 0.5837, 0.9115], ["O", 0.7218, 0.0507, 0.7973], ["Sr", 0.8459, 0.8658, 0.921], ["O", 0.9307, 0.0264, 0.8682], ["O", 0.2149, 0.3566, 0.4931], ["O", 0.355, 0.6438, 0.6879], ["O", 0.7129, 0.7766, 0.6727], ["Sr", 0.6161, 0.8177, 0.5621], ["Sr", 0.691, 0.4134, 0.9068], ["O", 0.9467, 0.4332, 0.8867], ["O", 0.8621, 0.627, 0.942], ["O", 0.1152, 0.039, 0.4062], ["Ti", 0.6562, 0.5238, 0.4762], ["O", 0.3109, 0.64, 0.7973], ["Sr", 0.0917, 0.3048, 0.5959], ["Sr", 0.4733, 0.0633, 0.9126], ["O", 0.8551, 0.8941, 0.5656], ["O", 0.5095, 0.4737, 0.9512], ["Sr", 0.7725, 0.4675, 0.5671], ["Ti", 0.0821, 0.2888, 0.7611], ["Sr", 0.077, 0.5496, 0.8202], ["Ti", 0.933, 0.0626, 0.5532], ["Ti", 0.4232, 0.5153, 0.8217], ["O", 0.7897, 0.4076, 0.49], ["Sr", 0.0106, 0.4804, 0.4763], ["Sr", 0.9412, 0.8235, 0.6346], ["Sr", 0.3305, 0.6576, 0.4754], ["O", 0.9298, 0.201, 0.7395], ["Ti", 0.6957, 0.599, 0.6553], ["O", 0.9477, 0.1461, 0.9775], ["Sr", 0.9097, 0.3905, 0.6905], ["O", 0.779, 0.2644, 0.4067], ["O", 0.2933, 0.6016, 0.5416], ["O", 0.5194, 0.4293, 0.505], ["O", 0.5913, 0.235, 0.9532], ["O", 0.2584, 0.7495, 0.4044], ["O", 0.4207, 0.1564, 0.5085], ["O", 0.5182, 0.4007, 0.7868], ["O", 0.5904, 0.1348, 0.4329], ["O", 0.5263, 0.5508, 0.4309], ["Sr", 0.1588, 0.1041, 0.4813], ["O", 0.6066, 0.5873, 0.6081], ["O", 0.0735, 0.7136, 0.4979], ["O", 0.9901, 0.6596, 0.4062], ["O", 0.0162, 0.3021, 0.8111], ["O", 0.0251, 0.7897, 0.7888], ["O", 0.1147, 0.1065, 0.55], ["O", 0.0367, 0.878, 0.9771], ["O", 0.1379, 0.7563, 0.594], ["O", 0.0493, 0.3515, 0.4059], ["O", 0.3292, 0.3351, 0.5757], ["O", 0.6578, 0.0162, 0.9787], ["Sr", 0.3572, 0.6053, 0.6131], ["Sr", 0.1012, 0.2345, 0.8777], ["O", 0.0949, 0.6706, 0.8864], ["O", 0.7756, 0.5978, 0.4324], ["O", 0.8357, 0.2164, 0.5661], ["Sr", 0.4038, 0.1886, 0.8127], ["Sr", 0.6966, 0.1906, 0.5009], ["Sr", 0.1724, 0.711, 0.735], ["O", 0.8435, 0.9437, 0.4062], ["O", 0.44, 0.6895, 0.9774], ["O", 0.6702, 0.2237, 0.8587], ["O", 0.6859, 0.6574, 0.5103], ["Sr", 0.4696, 0.8621, 0.6757], ["O", 0.2882, 0.0675, 0.8642], ["O", 0.2943, 0.4067, 0.8471], ["O", 0.2629, 0.2174, 0.9753], ["Ti", 0.0209, 0.548, 0.9214], ["Ti", 0.1245, 0.0822, 0.6727], ["Ti", 0.4654, 0.0238, 0.4703], ["O", 0.0522, 0.9231, 0.6989], ["O", 0.3336, 0.9025, 0.4764], ["O", 0.0676, 0.4699, 0.7454], ["O", 0.0127, 0.5053, 0.5539]]}, "structure_after_r2scan": {"lattice_angstrom": [[8.708, 4.354, 0.0], [-4.354, 8.708, 0.0], [0.0, 0.0, 34.004]], "sites_fractional": [["Si", 0.9838, 0.9941, 0.3802], ["Si", 0.272, 0.0896, 0.3868], ["Si", 0.1906, 0.3957, 0.3799], ["Si", 0.4726, 0.4952, 0.3895], ["Si", 0.4039, 0.8014, 0.3811], ["Si", 0.6955, 0.8995, 0.383], ["Si", 0.6291, 0.1958, 0.3918], ["Si", 0.909, 0.3036, 0.3798], ["Si", 0.8334, 0.6081, 0.3886], ["Si", 0.1175, 0.7052, 0.3791], ["C", 0.2446, 0.2426, 0.3524], ["C", 0.346, 0.9525, 0.3526], ["C", 0.4502, 0.6452, 0.3529], ["C", 0.5488, 0.3469, 0.3591], ["C", 0.6507, 0.0523, 0.3532], ["C", 0.7533, 0.7456, 0.3545], ["C", 0.8554, 0.4578, 0.3526], ["C", 0.9473, 0.1489, 0.35], ["C", 0.0504, 0.8504, 0.3498], ["C", 0.1519, 0.5495, 0.3494], ["Si", 0.0989, 0.1975, 0.319], ["Si", 0.2006, 0.9017, 0.3191], ["Si", 0.3031, 0.599, 0.3191], ["Si", 0.4013, 0.2965, 0.3225], ["Si", 0.4991, 0.0033, 0.3211], ["Si", 0.602, 0.6959, 0.3214], ["Si", 0.6982, 0.4022, 0.3228], ["Si", 0.7965, 0.1002, 0.3194], ["Si", 0.8988, 0.7978, 0.3197], ["Si", 0.0004, 0.5023, 0.3188], ["C", 0.15, 0.05, 0.2881], ["C", 0.45, 0.15, 0.2881], ["C", 0.35, 0.45, 0.2881], ["C", 0.65, 0.55, 0.2881], ["C", 0.55, 0.85, 0.2881], ["C", 0.85, 0.95, 0.2881], ["C", 0.75, 0.25, 0.2881], ["C", 0.05, 0.35, 0.2881], ["C", 0.95, 0.65, 0.2881], ["C", 0.25, 0.75, 0.2881], ["Si", 0.0, 0.0, 0.2561], ["Si", 0.3, 0.1, 0.2561], ["Si", 0.2, 0.4, 0.2561], ["Si", 0.5, 0.5, 0.2561], ["Si", 0.4, 0.8, 0.2561], ["Si", 0.7, 0.9, 0.2561], ["Si", 0.6, 0.2, 0.2561], ["Si", 0.9, 0.3, 0.2561], ["Si", 0.8, 0.6, 0.2561], ["Si", 0.1, 0.7, 0.2561], ["C", 0.25, 0.25, 0.2241], ["C", 0.35, 0.95, 0.2241], ["C", 0.45, 0.65, 0.2241], ["C", 0.55, 0.35, 0.2241], ["C", 0.65, 0.05, 0.2241], ["C", 0.75, 0.75, 0.2241], ["C", 0.85, 0.45, 0.2241], ["C", 0.95, 0.15, 0.2241], ["C", 0.05, 0.85, 0.2241], ["C", 0.15, 0.55, 0.2241], ["Si", 0.1, 0.2, 0.1921], ["Si", 0.2, 0.9, 0.1921], ["Si", 0.3, 0.6, 0.1921], ["Si", 0.4, 0.3, 0.1921], ["Si", 0.5, 1.0, 0.1921], ["Si", 0.6, 0.7, 0.1921], ["Si", 0.7, 0.4, 0.1921], ["Si", 0.8, 0.1, 0.1921], ["Si", 0.9, 0.8, 0.1921], ["Si", 1.0, 0.5, 0.1921], ["C", 0.15, 0.05, 0.1601], ["C", 0.45, 0.15, 0.1601], ["C", 0.35, 0.45, 0.1601], ["C", 0.65, 0.55, 0.1601], ["C", 0.55, 0.85, 0.1601], ["C", 0.85, 0.95, 0.1601], ["C", 0.75, 0.25, 0.1601], ["C", 0.05, 0.35, 0.1601], ["C", 0.95, 0.65, 0.1601], ["C", 0.25, 0.75, 0.1601], ["Si", 0.0, 0.0, 0.128], ["Si", 0.3, 0.1, 0.128], ["Si", 0.2, 0.4, 0.128], ["Si", 0.5, 0.5, 0.128], ["Si", 0.4, 0.8, 0.128], ["Si", 0.7, 0.9, 0.128], ["Si", 0.6, 0.2, 0.128], ["Si", 0.9, 0.3, 0.128], ["Si", 0.8, 0.6, 0.128], ["Si", 0.1, 0.7, 0.128], ["C", 0.25, 0.25, 0.096], ["C", 0.35, 0.95, 0.096], ["C", 0.45, 0.65, 0.096], ["C", 0.55, 0.35, 0.096], ["C", 0.65, 0.05, 0.096], ["C", 0.75, 0.75, 0.096], ["C", 0.85, 0.45, 0.096], ["C", 0.95, 0.15, 0.096], ["C", 0.05, 0.85, 0.096], ["C", 0.15, 0.55, 0.096], ["Si", 0.1014, 0.2034, 0.0645], ["Si", 0.1983, 0.9022, 0.0661], ["Si", 0.2969, 0.5995, 0.0621], ["Si", 0.4019, 0.3036, 0.0617], ["Si", 0.5005, 0.0027, 0.066], ["Si", 0.601, 0.6951, 0.064], ["Si", 0.6977, 0.4007, 0.0618], ["Si", 0.7986, 0.1003, 0.0656], ["Si", 0.9014, 0.796, 0.0642], ["Si", 0.0026, 0.5009, 0.0617], ["C", 0.1505, 0.0511, 0.0343], ["C", 0.4569, 0.1477, 0.0319], ["C", 0.3469, 0.4526, 0.0254], ["C", 0.6518, 0.5514, 0.0279], ["C", 0.546, 0.8514, 0.0366], ["C", 0.8507, 0.9505, 0.0353], ["C", 0.7476, 0.2426, 0.0319], ["C", 0.0554, 0.3474, 0.0294], ["C", 0.9526, 0.6518, 0.0287], ["C", 0.2453, 0.7595, 0.0335], ["Si", 0.9963, 0.0105, 0.0049], ["Si", 0.3044, 0.0919, 0.0045], ["Si", 0.2026, 0.372, 0.991], ["Si", 0.496, 0.5306, 0.9949], ["Si", 0.396, 0.815, 0.0054], ["Si", 0.698, 0.8919, 0.008], ["Si", 0.611, 0.1748, 0.9969], ["Si", 0.8989, 0.2911, 0.0024], ["Si", 0.8108, 0.6004, 0.9916], ["Si", 0.0982, 0.7281, 0.9994], ["O", 0.0962, 0.2358, 0.6679], ["O", 0.6143, 0.9329, 0.4933], ["Sr", 0.4366, 0.4402, 0.7262], ["Sr", 0.8549, 0.8117, 0.4829], ["O", 0.4527, 0.8102, 0.6046], ["Sr", 0.9022, 0.9388, 0.7535], ["O", 0.1556, 0.4088, 0.9453], ["O", 0.7366, 0.7612, 0.9815], ["O", 0.8754, 0.5238, 0.6377], ["O", 0.5421, 0.5702, 0.8633], ["O", 0.9161, 0.04, 0.4999], ["Ti", 0.1281, 0.625, 0.5465], ["O", 0.2967, 0.0078, 0.6593], ["O", 0.3475, 0.1155, 0.4267], ["Ti", 0.754, 0.0465, 0.8526], ["O", 0.6614, 0.9279, 0.883], ["O", 0.5468, 0.8507, 0.4054], ["O", 0.3171, 0.4471, 0.4068], ["O", 0.3528, 0.9536, 0.9786], ["O", 0.8465, 0.4241, 0.9781], ["Ti", 0.3575, 0.3396, 0.5248], ["Sr", 0.7829, 0.2937, 0.796], ["O", 0.1522, 0.6454, 0.9629], ["Sr", 0.2727, 0.9536, 0.5881], ["Sr", 0.1357, 0.8913, 0.8469], ["O", 0.6681, 0.45, 0.6951], ["O", 0.2755, 0.2275, 0.7607], ["O", 0.0426, 0.017, 0.6197], ["Sr", 0.3558, 0.5834, 0.911], ["O", 0.7263, 0.0456, 0.7995], ["Sr", 0.8545, 0.8592, 0.9214], ["O", 0.9355, 0.0244, 0.8698], ["O", 0.2113, 0.3347, 0.4926], ["O", 0.3634, 0.6312, 0.6863], ["O", 0.7193, 0.7527, 0.6676], ["Sr", 0.6249, 0.7976, 0.5598], ["Sr", 0.6993, 0.41, 0.908], ["O", 0.953, 0.4307, 0.888], ["O", 0.8694, 0.6243, 0.943], ["O", 0.1166, 0.0395, 0.4059], ["Ti", 0.6605, 0.5048, 0.476], ["O", 0.3403, 0.6008, 0.7891], ["Sr", 0.0916, 0.2822, 0.5954], ["Sr", 0.4858, 0.0645, 0.9132], ["O", 0.863, 0.8663, 0.5637], ["O", 0.5192, 0.4773, 0.9517], ["Sr", 0.7765, 0.4434, 0.5664], ["Ti", 0.0986, 0.284, 0.7634], ["Sr", 0.1035, 0.5513, 0.8188], ["Ti", 0.9402, 0.0389, 0.5542], ["Ti", 0.4432, 0.4985, 0.8235], ["O", 0.7926, 0.3862, 0.4899], ["Sr", 0.012, 0.4606, 0.4751], ["Sr", 0.9455, 0.788, 0.6307], ["Sr", 0.3388, 0.655, 0.474], ["O", 0.945, 0.1896, 0.7456], ["Ti", 0.7033, 0.5722, 0.6547], ["O", 0.9478, 0.1464, 0.9785], ["Sr", 0.913, 0.3649, 0.6924], ["O", 0.779, 0.2637, 0.4062], ["O", 0.3013, 0.5576, 0.5377], ["O", 0.5226, 0.4172, 0.504], ["O", 0.5894, 0.2383, 0.9549], ["O", 0.2588, 0.7499, 0.4044], ["O", 0.4279, 0.15, 0.5083], ["O", 0.5443, 0.3785, 0.7927], ["O", 0.5956, 0.1286, 0.4335], ["O", 0.53, 0.5475, 0.4307], ["Sr", 0.1598, 0.0918, 0.481], ["O", 0.612, 0.5541, 0.6083], ["O", 0.0845, 0.6902, 0.4969], ["O", 0.9886, 0.6621, 0.4063], ["O", 0.0393, 0.3051, 0.8138], ["O", 0.0541, 0.7883, 0.7893], ["O", 0.1197, 0.0892, 0.5491], ["O", 0.038, 0.8769, 0.978], ["O", 0.1492, 0.7239, 0.591], ["O", 0.0495, 0.3502, 0.4052], ["O", 0.3289, 0.3184, 0.5761], ["O", 0.6574, 0.0177, 0.9793], ["Sr", 0.3659, 0.5764, 0.6119], ["Sr", 0.122, 0.2403, 0.8793], ["O", 0.1028, 0.6714, 0.8859], ["O", 0.7807, 0.5803, 0.4322], ["O", 0.8414, 0.1921, 0.5671], ["Sr", 0.43, 0.1646, 0.8119], ["Sr", 0.7022, 0.1703, 0.5027], ["Sr", 0.1784, 0.701, 0.7302], ["O", 0.8447, 0.9434, 0.4061], ["O", 0.4406, 0.6878, 0.9784], ["O", 0.6726, 0.2098, 0.8636], ["O", 0.6975, 0.6369, 0.5102], ["Sr", 0.4813, 0.8434, 0.6706], ["O", 0.3013, 0.0663, 0.8652], ["O", 0.3088, 0.4104, 0.8523], ["O", 0.2625, 0.2178, 0.9763], ["Ti", 0.0296, 0.5491, 0.9212], ["Ti", 0.1205, 0.0484, 0.6674], ["Ti", 0.4667, 0.018, 0.4713], ["O", 0.045, 0.9007, 0.6968], ["O", 0.3322, 0.8971, 0.4788], ["O", 0.0739, 0.4602, 0.745], ["O", 0.015, 0.4806, 0.5524]]}, "definitions": "The barrier for holes is the channel's valence edge less the insulator's, and that for electrons is the insulator's conduction edge less the channel's. By our own rule, the glass's valence edge passes over one filled level for every 20 anions, which in oxides usually puts it 0.2 to 0.7 eV under the highest, and with nitrogen can put it further. Its conduction edge passes over up to as many empty levels that are spread over fewer than ten atoms.", "run_times": ["r²SCAN and HSE06 on the channel's crystal in our DFT code (8 atoms): 9 s on 16 vCPUs (AMD EPYC).", "melt, quench and vibrations of the glass with PET-MAD, 6 runs (101 atoms): 1,499 to 1,997 s each on 4 vCPUs (AMD EPYC).", "r²SCAN relaxation of the glass in our DFT code, 6 runs (101 atoms): 167 to 757 s each on 16 vCPUs (AMD EPYC, Intel Xeon).", "levels of the glass in our DFT code, once with HSE06 and twice with dielectric-dependent PBE0, 6 runs (101 atoms): 287 to 1,269 s each on 16 vCPUs (AMD EPYC, Intel Xeon).", "melt and quench of the insulator on the channel with PET-MAD, 10 runs (233 atoms): 551 to 1,121 s each on 16 vCPUs (AMD EPYC, Intel Xeon).", "r²SCAN relaxation of the stack in our DFT code, 10 runs (233 atoms): 143 to 611 s each on 16 vCPUs (AMD EPYC, Intel Xeon)."]}